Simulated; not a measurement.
{"series": "MoI* → Mo* + I*, on the clean faces of conductors", "what_changes": "the face", "about": "These values are gathered from the members' own records, and the series may have further members that aren't given here. A pair of members is compared in the methods that have both. The methods disagree on it if two put it in opposite orders, each by more than any stated margin, and it's otherwise too close to tell if one is within that margin. Signs are counted likewise. A percentage is null where the mean size is within the margin. Agreement between methods doesn't show that they're right.", "quantities": [{"quantity": "the reaction's energy, in eV", "methods_and_checks": ["Plane-wave PAW DFT. rev-vdW-DF2 made the structures and vibrations, from starts that learned potentials proposed, and r²SCAN+rVV10, optB88-vdW and RPBE are single points on those structures. optB88-vdW is close kin to rev-vdW-DF2, so their agreement shows little, and RPBE has no dispersion, so it binds large fragments too weakly. A star marks what is adsorbed. Each fragment is alone in its cell on a clean face, where a film that grows is crowded and rough. Energies are electronic, with no zero-point energy unless they say so. Against 9 binding energies of H, O and small molecules on Ru, Rh and Ir, derived from measurements, the mean absolute error was 0.33 eV (29% of the mean size) in rev-vdW-DF2, 0.49 (43%) in r²SCAN+rVV10, 0.33 (29%) in optB88-vdW and 0.29 (25%) in RPBE. In rev-vdW-DF2, all of them were too strong. RPBE's error is mostly that of NH₃ and two alkanes, which it binds too weakly or not at all. In rev-vdW-DF2, 7 differences between them of over 0.2 eV (0.61 on average) were 25% off, and 100% had the right sign. So rev-vdW-DF2 missed our pass mark (0.2 eV and 25%, with differences under 50% off and 85% right in sign). Trends between faces are barely tested. No measured case had a halogen, a precursor or a large ligand, or was on Mo or a compound. In all 26 whole reactions that were checked against tabulated enthalpies (of metal halides, carbonyls and RuO₄), all four methods put the way from the gaseous precursor to the film too far uphill, by a mean 1.6 to 1.9 eV a molecule (47% to 57% of the mean size). Their spread doesn't show this error, and how it's shared among the steps is unknown."], "members": [{"member": "Mo(110)", "rev-vdW-DF2": -0.11, "r²SCAN+rVV10": -0.11, "optB88-vdW": -0.12, "RPBE": -0.15}, {"member": "Mo(111)", "rev-vdW-DF2": -0.11, "r²SCAN+rVV10": -0.1, "optB88-vdW": -0.14, "RPBE": -0.13}, {"member": "Mo(321)", "rev-vdW-DF2": 0.09, "r²SCAN+rVV10": 0.1, "optB88-vdW": 0.09, "RPBE": 0.13}, {"member": "Mo₃Si(110)", "rev-vdW-DF2": 0.73, "r²SCAN+rVV10": 0.82, "optB88-vdW": 0.76, "RPBE": 0.89}, {"member": "Mo₅Si₃(110)", "rev-vdW-DF2": 0.61, "r²SCAN+rVV10": 0.68, "optB88-vdW": 0.58, "RPBE": 0.54}, {"member": "hexagonal MoSi₂(10-11)", "note": "I* moves an atom of the slab by 0.85 Å, so it doesn't simply lie on the face as that was cut.", "rev-vdW-DF2": 0.63, "r²SCAN+rVV10": 0.83, "optB88-vdW": 0.62, "RPBE": 0.91}, {"member": "tetragonal MoSi₂(110)", "rev-vdW-DF2": 0.58, "r²SCAN+rVV10": 0.72, "optB88-vdW": 0.55, "RPBE": 0.57}, {"member": "tetragonal MoSi₂(112)", "rev-vdW-DF2": 0.73, "r²SCAN+rVV10": 0.76, "optB88-vdW": 0.73, "RPBE": 0.73}, {"member": "β-Mo₂N(001)", "rev-vdW-DF2": -0.14, "r²SCAN+rVV10": 0.02, "optB88-vdW": -0.1, "RPBE": -0.03}], "agreement": {"margin": 0.05, "all methods but RPBE": {"on_each_member's_sign": {"agree": 8, "disagree": 0, "too_close_to_tell": 1}, "on_each_pair's_order": {"agree": 26, "disagree": 1, "too_close_to_tell": 9}}, "all methods": {"on_each_member's_sign": {"agree": 8, "disagree": 0, "too_close_to_tell": 1}, "on_each_pair's_order": {"agree": 26, "disagree": 1, "too_close_to_tell": 9}}, "r²SCAN+rVV10 against rev-vdW-DF2": {"on_each_member's_sign": {"agree": 8, "disagree": 0, "too_close_to_tell": 1}, "on_each_pair's_order": {"agree": 26, "disagree": 1, "too_close_to_tell": 9}, "mean_difference": 0.0789, "mean_absolute_difference_as_percent_of_the_mean_size": 19.0, "mean_absolute_difference_in_changes_between_members_as_percent_of_their_mean_size": 19.6}, "optB88-vdW against rev-vdW-DF2": {"on_each_member's_sign": {"agree": 9, "disagree": 0}, "on_each_pair's_order": {"agree": 29, "disagree": 0, "too_close_to_tell": 7}, "mean_difference": -0.00444, "mean_absolute_difference_as_percent_of_the_mean_size": 4.8, "mean_absolute_difference_in_changes_between_members_as_percent_of_their_mean_size": 6.6}, "RPBE against rev-vdW-DF2": {"on_each_member's_sign": {"agree": 8, "disagree": 0, "too_close_to_tell": 1}, "on_each_pair's_order": {"agree": 27, "disagree": 1, "too_close_to_tell": 8}, "mean_difference": 0.05, "mean_absolute_difference_as_percent_of_the_mean_size": 19.6, "mean_absolute_difference_in_changes_between_members_as_percent_of_their_mean_size": 28.9}}}, {"quantity": "the barrier, as the rise from the reactants to the highest of them, the top and the products, in eV", "methods_and_checks": ["Plane-wave PAW DFT. rev-vdW-DF2 made the structures and vibrations, from starts that learned potentials proposed, and r²SCAN+rVV10, optB88-vdW and RPBE are single points on those structures. optB88-vdW is close kin to rev-vdW-DF2, so their agreement shows little, and RPBE has no dispersion, so it binds large fragments too weakly. A star marks what is adsorbed. Each fragment is alone in its cell on a clean face, where a film that grows is crowded and rough. Energies are electronic, with no zero-point energy unless they say so. Against 15 barriers of small molecules on Ru, Rh, Ir and NiAl, derived from measurements (three are those of functionals that match molecular beams, one of them RPBE), the mean absolute error was 0.41 eV (46% of the mean size) in rev-vdW-DF2, 0.50 (55%) in r²SCAN+rVV10, 0.35 (39%) in optB88-vdW and 0.16 (18%) in RPBE. On average rev-vdW-DF2 put the 7 from the gas 0.56 eV (77%) too low, the 5 splittings on the surface 0.29 eV (31%) too low and the 3 recombinations 0.28 eV (22%) too high. In rev-vdW-DF2, 29 differences between them of over 0.2 eV (0.87 on average) were 58% off, and 86% had the right sign. So rev-vdW-DF2 missed our pass mark (0.2 eV and 25%, with differences under 50% off and 85% right in sign). RPBE met it. Trends between faces are barely tested. No measured case had a halogen, a precursor or a large ligand, or was on Mo or a silicide. In all 26 whole reactions that were checked against tabulated enthalpies (of metal halides, carbonyls and RuO₄), all four methods put the way from the gaseous precursor to the film too far uphill, by a mean 1.6 to 1.9 eV a molecule (47% to 57% of the mean size). Their spread doesn't show this error, and how it's shared among the steps is unknown."], "members": [{"member": "Mo(110)", "rev-vdW-DF2": 0.15, "r²SCAN+rVV10": 0.18, "optB88-vdW": 0.13, "RPBE": 0.11}, {"member": "Mo(111)", "rev-vdW-DF2": 0.23, "r²SCAN+rVV10": 0.33, "optB88-vdW": 0.22, "RPBE": 0.29}, {"member": "Mo(321)", "rev-vdW-DF2": 0.2, "r²SCAN+rVV10": 0.23, "optB88-vdW": 0.18, "RPBE": 0.21}, {"member": "Mo₃Si(110)", "rev-vdW-DF2": 0.9, "r²SCAN+rVV10": 0.95, "optB88-vdW": 0.91, "RPBE": 0.99}, {"member": "Mo₅Si₃(110)", "rev-vdW-DF2": 1.25, "r²SCAN+rVV10": 1.43, "optB88-vdW": 1.16, "RPBE": 1.29}, {"member": "hexagonal MoSi₂(10-11)", "note": "The saddle's mode hardly changes the reacting Mo–I distance, so it's mainly another motion, such as a turn, a slide or an approach to the slab. I* moves an atom of the slab by 0.85 Å, so it doesn't simply lie on the face as that was cut. The top moves an atom of the slab by 0.9 Å, so it doesn't simply lie on the face as that was cut.", "rev-vdW-DF2": 1.04, "r²SCAN+rVV10": 1.1, "optB88-vdW": 1.06, "RPBE": 1.16}, {"member": "tetragonal MoSi₂(110)", "rev-vdW-DF2": 0.71, "r²SCAN+rVV10": 0.86, "optB88-vdW": 0.69, "RPBE": 0.7}, {"member": "tetragonal MoSi₂(112)", "rev-vdW-DF2": 0.79, "r²SCAN+rVV10": 0.85, "optB88-vdW": 0.79, "RPBE": 0.82}, {"member": "β-Mo₂N(001)", "rev-vdW-DF2": 0.15, "r²SCAN+rVV10": 0.17, "optB88-vdW": 0.14, "RPBE": 0.1}], "agreement": {"margin": 0.05, "all methods but RPBE": {"on_each_member's_sign": {"agree": 9, "disagree": 0}, "on_each_pair's_order": {"agree": 31, "disagree": 0, "too_close_to_tell": 5}}, "all methods": {"on_each_member's_sign": {"agree": 9, "disagree": 0}, "on_each_pair's_order": {"agree": 31, "disagree": 0, "too_close_to_tell": 5}}, "r²SCAN+rVV10 against rev-vdW-DF2": {"on_each_member's_sign": {"agree": 9, "disagree": 0}, "on_each_pair's_order": {"agree": 31, "disagree": 0, "too_close_to_tell": 5}, "mean_difference": 0.0756, "mean_absolute_difference_as_percent_of_the_mean_size": 12.5, "mean_absolute_difference_in_changes_between_members_as_percent_of_their_mean_size": 12.7}, "optB88-vdW against rev-vdW-DF2": {"on_each_member's_sign": {"agree": 9, "disagree": 0}, "on_each_pair's_order": {"agree": 32, "disagree": 0, "too_close_to_tell": 4}, "mean_difference": -0.0156, "mean_absolute_difference_as_percent_of_the_mean_size": 3.7, "mean_absolute_difference_in_changes_between_members_as_percent_of_their_mean_size": 6.4}, "RPBE against rev-vdW-DF2": {"on_each_member's_sign": {"agree": 9, "disagree": 0}, "on_each_pair's_order": {"agree": 32, "disagree": 0, "too_close_to_tell": 4}, "mean_difference": 0.0278, "mean_absolute_difference_as_percent_of_the_mean_size": 8.3, "mean_absolute_difference_in_changes_between_members_as_percent_of_their_mean_size": 13.7}}}]}